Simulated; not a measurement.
{"formula": "Y2SiBr2", "space_group": "R-3m", "property": "band gap", "method": {"name": "HSE06, without phonons or spin–orbit coupling, but for the values that name the coupling", "program": "dft", "known_error": "In our tests on 27 semiconductors to which it gave under 1 eV, HSE06 missed the measured gap by 0.2 eV on average."}, "notes": ["Coordinates of k are in the reciprocal axes of the conventional cell."], "structure": {"cell": {"a": 4.1, "c": 29.383}, "sites": [["Y", "6c", 0, 0, 0.3875], ["Si", "3a", 0, 0, 0], ["Br", "6c", 0, 0, 0.2194]], "relaxed_in": "r²SCAN+rVV10", "starting_structure": "a calculated one, made by putting other elements into a structure from the Materials Project or the Crystallography Open Database and relaxing it with the learned potential PET-OMat"}, "values": {"band_gap_eV": 0.42, "gap_type": "indirect", "valence_top_at": "Γ", "conduction_bottom_at": "zone-boundary point k = (0.5, 0, 0.5)", "least_direct_gap_eV": 0.88, "least_direct_gap_at": "zone-boundary point k = (0.5, 0, 0.5)", "band_gap_with_spin_orbit_eV": 0.39}, "ground_state": {"method": "r²SCAN+rVV10", "program": "dft", "energy_above_hull_meV_per_atom": 0, "band_gap_eV": 0.21, "magnetic_order": "none"}, "notes_on_the_results": {"notes": ["The gap with spin–orbit coupling is HSE06's, less the 0.03 eV that the coupling takes from the gap in r²SCAN on this structure."]}, "run_times": {"this_property": ["HSE06 single point with band energies, 2 runs (5 atoms, 121 k-points): 14 s (bands at 3 k-points) and 14 s (bands at 6 k-points) on 16 vCPUs (Intel Xeon).", "r²SCAN single point, 2 runs (5 atoms): 6 s (100 k-points) and 9 s (338 k-points) on 4 vCPUs (Intel Xeon).", "r²SCAN single point with band energies, 2 runs (5 atoms, 200 k-points): 8 s (bands at 20 k-points) and 10 s (bands at 105 k-points) on 4 vCPUs (Intel Xeon).", "r²SCAN+SOC single point with band energies (5 atoms, 121 k-points, with a search for the band edges over many further k-points): 5 s on 16 vCPUs (Intel Xeon).", "Together these used 11 vCPU-minutes.", "Of these, the runs added for a study of the band edges with spin–orbit coupling (methods run: r²SCAN, r²SCAN+SOC) used 3.5 vCPU-minutes.", "A calculation may also rest on runs that weren't added for it."]}}